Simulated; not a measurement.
{"formula": "Mg2FeRuAs2", "space_group": "C2/m", "property": "Bader charges", "method": {"name": "r²SCAN, with Bader's analysis of the density", "program": "our DFT code", "known_error": "In our tests on over 100 crystals, our DFT code's and VASP's mean charges of an element differed by 0.01 e in the median, and by about 0.3 e at most, in perchlorates, where our DFT code's match a calculation with all the electrons."}, "notes": ["A Bader charge is not an oxidation state: in a salt it's usually smaller, and in an alloy it also counts how the atoms share the space.", "Our own script averages the atoms' charges, and gives any maximum of the density on a bond between two like atoms of a non-metal or metalloid to those atoms.", "Electrons between the atoms, as in an electride, count as an atom's unless the density has a maximum there.", "The remaining notes are on the crystal's structure and ground state.", "r²SCAN puts the magnetic metals Cr, Fe and Co too low in energy beside many of their compounds, so one that has been made can seem unstable, most of all where that element is among its competing phases.", "r²SCAN can give a metal moments that are too large, or that the real one lacks, and can choose the wrong order."], "structure": {"cell": {"a": 13.655, "b": 5.805, "c": 5.489, "beta": 113.52}, "sites": [["Mg", "4i", 0.1546, 0, 0.4169], ["Mg", "4i", 0.3323, 0, 0.0896], ["Fe", "4g", 0, 0.2786, 0], ["Ru", "4h", 0, 0.2597, 0.5], ["As", "4i", 0.1155, 0, 0.879], ["As", "4i", 0.3674, 0, 0.6178]], "relaxed_in": "r²SCAN", "starting_structure": "a calculated one from the Alexandria database"}, "values": {"mean_charges_e": {"Mg": 1.61, "Fe": 0.26, "Ru": -0.7, "As": -1.39}, "mean_basin_volumes_Å3": {"Mg": 6.2, "Fe": 12.9, "Ru": 19.1, "As": 27.7}}, "ground_state": {"method": "r²SCAN", "program": "our DFT code", "energy_above_hull_meV_per_atom": 147, "magnetic_order": "antiferromagnetic"}, "notes_on_the_results": {"notes": ["The remaining notes are on the crystal's structure and ground state.", "The crystal's relaxation began in space group Ibam with 12 atoms in the primitive cell, and didn't keep that symmetry.", "Against the structure on which the magnetic orders were first compared, the lowest one's relaxation shifts atoms by up to 0.17 Å."]}, "run_times": {"this_property": ["Our DFT code, r²SCAN single point with Bader charges (24 atoms, 252 k-points, spin-polarised): 3.1 min on 16 vCPUs (AMD EPYC)."]}}